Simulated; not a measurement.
{"formula": "Au8GaSi2", "space_group": "C2/m", "property": "relaxed structure and formation energy", "method": {"name": "r²SCAN", "program": "our DFT code", "known_error": "On alloys and other crystals with few anions or none in our tests, it missed measured formation enthalpies by 0.05 eV per atom and volumes by 1.5% on average. Its competing phases and elements may have used any of our builds. Put on one zero, their energies agreed within 0.13 meV per atom in nine of ten, but about one magnetic run in fifty ended in another state."}, "notes": ["The values with spin–orbit coupling rest on a further run, with no atom moved. All the others leave it out. In our tests on six compounds, our DFT code and VASP differed by 0.01 eV per atom on average in the coupling's effect on the formation energy.", "The hull is built from a list of measured and predicted phases of these elements, in the same method. Most of those were relaxed by a learned potential and then loosely by DFT, which in a few left the potential's cell as it was.", "In our tests the cohesive energies of 22 transition metals missed by 0.4 eV per atom on average, and a compound carries its elements' errors in proportion.", "The states at the Fermi level are averaged over about 0.1 eV.", "A label such as Au1 counts that element's sites, in the structure's order.", "The formation energy is relative to fcc Au, α-Ga and diamond Si.", "Our list of phases has no other structure of this formula, so none was compared."], "caution": "Some of these results are doubtful; see the notes after them.", "values": {"formation_energy_eV_per_atom": -0.009, "energy_above_hull_meV_per_atom": 47, "cohesive_energy_eV_per_atom": 3.61, "band_gap_eV": 0.0, "states_at_fermi_level_per_eV_per_atom": 0.25, "unenhanced_sommerfeld_coefficient_mJ_per_K2_per_mol_of_atoms": 0.58, "density_g_per_cm3": 14.4, "volume_Å3_per_atom": 17.84, "magnetic_order": "none", "formation_energy_with_spin_orbit_eV_per_atom": -0.023, "band_gap_with_spin_orbit_eV": 0.0, "states_at_fermi_level_with_spin_orbit_per_eV_per_atom": 0.24, "dimensions_of_bonding": 3, "is_polar": false, "nearest_neighbours_Å": {"Au–Si": 2.51, "Au–Ga": 2.6}, "neighbours": {"Au1": "1 Ga at 2.60 Å and 8 Au at 2.83 to 2.91 Å", "Au2": "2 Si at 2.55 Å, 1 Ga at 2.74 Å and 6 Au at 2.83 to 2.98 Å", "Au3": "3 Si (2 at 2.51 and 1 at 2.52 Å) and 5 Au (2 at 2.83, 2 at 2.93 and 1 at 2.94 Å)", "Au4": "1 Si at 2.52 Å, 2 Ga at 2.70 Å and 6 Au (2 at 2.89, 2 at 2.91 and 2 at 2.98 Å)", "Ga": "8 Au (2 at 2.60, 4 at 2.70 and 2 at 2.74 Å)", "Si": "6 Au (2 at 2.51, 2 at 2.52 and 2 at 2.55 Å) [distorted trigonal prism]"}, "shortest_distances_of_other_pairs_Å": {"Si–Si": 3.2, "Ga–Ga": 3.51}, "lowest_mixture_of_other_formulas": [{"formula": "Au4Si", "space_group": "I-42m", "share_of_atoms": 0.739, "formation_energy_eV_per_atom": -0.019, "structure_is_from": "OQMD"}, {"formula": "Au3Ga2", "space_group": "Pnma", "share_of_atoms": 0.227, "formation_energy_eV_per_atom": -0.187, "structure_is_from": "Alexandria"}, {"formula": "Si", "share_of_atoms": 0.034}], "energy_above_that_mixture_meV_per_atom": 47}, "structure": {"cell": {"a": 17.537, "b": 3.51, "c": 6.409, "beta": 95.97}, "sites": [["Au", "4i", 0.0658, 0, 0.6539], ["Au", "4i", 0.1568, 0, 1.0456], ["Au", "4i", 0.3072, 0, 0.2961], ["Au", "4i", 0.4385, 0, 0.7086], ["Ga", "2a", 0, 0, 0], ["Si", "4i", 0.294, 0, 0.6839]], "relaxed_in": "r²SCAN", "before_relaxation": {"source": "a calculated one from the Alexandria database", "space_group": "C2/m", "cell": {"a": 17.589, "b": 3.647, "c": 6.471, "beta": 95.83}, "sites": [["Au", "4i", 0.0828, 0, 0.6255], ["Au", "4i", 0.176, 0, 0.9974], ["Au", "4i", 0.29, 0, 0.3604], ["Au", "4i", 0.4641, 0, 0.7135], ["Ga", "2a", 0, 0, 0], ["Si", "4i", 0.3264, 0, 0.7439]]}}, "notes_on_the_results": {"notes": ["DFT reaches this structure both by itself and after a learned potential has taken the relaxation's first steps. No distortion of lower symmetry was looked for, except any that an order of spins or orbitals brings, so the crystal may be unstable against one.", "The crystal's relaxation moved far from the starting structure.", "No lower state came from starting with parallel spins."]}, "run_times": {"relaxation_and_ground_state": ["The learned potential PET-MAD, first guess at the structure, which DFT may not use (11 atoms): 19 s on 4 vCPUs (AMD EPYC).", "Our DFT code, r²SCAN single point, 3 runs (11 atoms): from 13 s (160 k-points, light settings) to 17 s (60 k-points, spin-polarised) on 4 vCPUs (AMD EPYC), summing to 46 s.", "Our DFT code, r²SCAN single point, 3 runs (11 atoms): from 8 s (160 k-points, spin-polarised, light settings) to 17 s (480 k-points) on 16 vCPUs (AMD EPYC), summing to 33 s.", "Our DFT code, r²SCAN relaxation, 3 runs (11 atoms): from 13 s (100 k-points, 9 steps) to 25 s (480 k-points, 6 steps) on 16 vCPUs (AMD EPYC), summing to 55 s.", "Our DFT code, r²SCAN single point with band energies (11 atoms, 240 k-points, bands at 325 k-points): 17 s on 16 vCPUs (AMD EPYC).", "Our DFT code, r²SCAN single point with density of states (11 atoms, 135 k-points, 1,080-point k-mesh for the density of states): 15 s on 16 vCPUs (AMD EPYC).", "Our DFT code, r²SCAN+SOC single point with density of states (11 atoms, 135 k-points, 1,080-point k-mesh for the density of states): 61 s on 16 vCPUs (AMD EPYC).", "Together these used 53 vCPU-minutes."]}}